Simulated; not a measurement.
{"formula": "ScZrTiAl", "space_group": "P4/nmm", "property": "electric field gradients and quadrupole couplings", "method": {"name": "r²SCAN", "program": "dft", "known_error": "In our tests on 74 crystals, 83 quadrupole couplings of various elements lay typically 10% from the measured ones, and within 25% four times in five, though small ones can be far off."}, "notes": ["The gradients are for atoms at rest. Vzz is the tensor's principal value of largest size. A coupling is the size of eQVzz/h, for the isotope's tabulated quadrupole moment Q (Stone, IAEA, INDC(NDS)-0833, 2021)."], "caution": "Some of these results are doubtful; see the notes after them.", "values": {"sites": {"Sc": {"Vzz_1e21_V_per_m2": -2.41, "asymmetry": 0.0, "isotope": "45Sc", "quadrupole_coupling_size_MHz": 12.8, "highest_NQR_line_MHz": 2.74}, "Zr": {"Vzz_1e21_V_per_m2": 2.01, "asymmetry": 0.0, "isotope": "91Zr", "quadrupole_coupling_size_MHz": 8.55, "highest_NQR_line_MHz": 2.56}, "Ti": {"Vzz_1e21_V_per_m2": 0.27, "asymmetry": 0.0, "isotope": "49Ti", "quadrupole_coupling_size_MHz": 1.63, "highest_NQR_line_MHz": 0.348}, "Al": {"Vzz_1e21_V_per_m2": 1.33, "asymmetry": 0.0, "Vzz_axis": "along c", "isotope": "27Al", "quadrupole_coupling_size_MHz": 4.72, "highest_NQR_line_MHz": 1.41}}}, "structure": {"origin_choice": 2, "cell": {"a": 4.194, "c": 8.943}, "sites": [["Sc", "2a", 0.75, 0.25, 0], ["Zr", "2c", 0.25, 0.25, 0.2653], ["Ti", "2b", 0.75, 0.25, 0.5], ["Al", "2c", 0.25, 0.25, 0.7298]], "relaxed_in": "r²SCAN", "starting_structure": "a calculated one from the Alexandria database"}, "ground_state": {"method": "r²SCAN", "program": "dft", "energy_above_hull_meV_per_atom": 72, "magnetic_order": "none"}, "notes_on_the_results": {"notes": ["By Löwdin's projections, Al's p orbital along the axis of Vzz holds 0.88 electrons, and the two across it 0.91 each on average. These counts move charge from anions to cations, so they compare only between sites with like neighbours, and to about 0.03 electron. In our tests an imbalance of under 0.2 electron followed the gradient poorly.", "At Sc, Zr and Ti, a coarser mesh of k-points may change the gradient by up to a quarter, or by 0.04 × 10²¹ V/m² where it is small."]}, "run_times": {"this_property": ["r²SCAN single point with electric field gradients (8 atoms, 2,560 k-points): 9 s on 16 vCPUs (AMD EPYC).", "r²SCAN single point with electric field gradients (8 atoms, 1,210 k-points): 14 s on 4 vCPUs (AMD EPYC).", "r²SCAN single point (8 atoms, 576 k-points): 17 s on 4 vCPUs (AMD EPYC).", "Together these used 4.5 vCPU-minutes."]}}